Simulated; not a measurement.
{"formula": "LaScIr2Ga2", "space_group": "P-3m1", "property": "optical response and colour of a metal", "method": {"name": "r²SCAN", "program": "dft", "known_error": "In our tests on 21 metals, its reflectance near 633 nm missed the measured one by 4 percentage points in the median, but by 19 to 28 in copper, TiN and AuAl₂, and in an earlier test by 38 in VN."}, "notes": ["The spectrum is that of independent particles, without local fields or spin–orbit coupling. The free electrons' damping isn't calculated, but taken as 0.1 eV. The transitions between bands are smeared by 0.1 eV, and their lifetimes, which would smooth peaks and dips, are left out.", "A reflectance is a flat surface's at normal incidence, and the colour is that of its mirror reflection in daylight. They and ε are means over polarisations. The film is free-standing and has that mean ε, and the sunlight is AM1.5G. The sphere is far smaller than the wavelength, and a value for a range is a mean over photon energy. The dip is the lowest clear local minimum from 390 to 750 nm, and its place is only rough.", "r²SCAN misplaces the f levels of La, so the transitions from or to them are unreliable.", "The lowest plasmon is taken as the first energy at which ε₁ rises through zero with an ε₂ under 2, or under 5 if that zero is sharp. The strongest peak of energy loss can lie far higher. Over 8 eV ε₁ often grazes zero, so the plasmon can be many eV wide, and another zero could have counted. Its energy hasn't been tested against measurement."], "caution": "The crystal's structure or ground state is in some doubt; see the notes after the results.", "values": {"unscreened_plasma_energy_of_free_electrons_eV": 4.52, "least_unscreened_plasma_energy_over_polarisations_eV": 3.72, "polarisation_of_plasmon_and_onset": "across c", "lowest_plasmon_eV": 13.37, "interband_onset_eV": null, "reflectance_percent": {"450 nm": 50, "550 nm": 59, "633 nm": 58, "650 nm": 58}, "permittivity_at_633_nm": {"ε1": -1.7, "ε2": 22}, "dip_in_reflectance": {"wavelength_nm": 410, "reflectance_percent": 45}, "interband_ε2": {"0.5 eV": 56, "0.75 eV": 37, "1 eV": 27, "1.25 eV": 26, "1.5 eV": 20, "2 eV": 22, "3 eV": 11, "5 eV": 6.5}, "plasmonic_quality_−ε1/ε2_at_633_nm": 0.08, "colour_CIELAB": {"L*": 81, "a*": -4, "b*": 7, "C*": 8}, "sunlight_absorbed_by_an_opaque_piece_percent": 40, "daylight_through_a_10_nm_film_percent": 23, "width_of_hyperbolic_range_eV": 0.0, "absorption_of_a_small_sphere_in_water_um2_per_um3": {"400 to 700 nm": 18, "700 to 1350 nm": 5.4}, "mean_interband_ε2_from_800_to_2500_nm": 31}, "structure": {"cell": {"a": 4.366, "c": 7.113}, "sites": [["La", "1a", 0, 0, 0], ["Sc", "1b", 0, 0, 0.5], ["Ir", "2d", "1/3", "2/3", 0.2995], ["Ga", "2d", "1/3", "2/3", 0.6942]], "relaxed_in": "r²SCAN", "starting_structure": "a calculated one from the Alexandria database"}, "ground_state": {"method": "r²SCAN", "program": "dft", "energy_above_hull_meV_per_atom": 48, "magnetic_order": "none"}, "notes_on_the_results": {"notes": ["The free electrons' plasma energy is 4.52 eV (4.9 across c and 3.7 along c). The plasmon is given for light polarised across c, where the crystal conducts best. That polarisation's ε₁ first rises through zero at 2.99 eV, but with an ε₂ of 11 that is too damped to count as a plasmon. The lowest zero that is sharp, or has little loss, is the plasmon at 13.37 eV.", "For light polarised across c, the ε₂ of the transitions between bands is already over 1 at 0.3 eV, the lowest energy that is looked at, so no onset is given. A clear window, in which it stays under 1 just above the plasmon, is looked for only where the plasmon lies under 5 eV.", "At 633 nm, by axis, ε is −5.6 + 20i across c and 6.2 + 27i along c. Depending on the polarisation, it reflects 60% across c and 55% along c, a contrast of 5 points.", "The absorption of a small sphere of it in water has no strong, clear peak between 0.5 and 5 eV, but rises to 71 μm² per μm³ by 5 eV. The sphere's plasmon needs ε₁ near −3.5 and a small ε₂.", "From 1.03 eV to 2.27 eV, ε₁ is negative for one polarisation and positive for another, and that is the widest of several such stretches. But to count as hyperbolic it has to be larger in size than ε₂ in both, and no such range is 0.05 eV wide. Within that stretch it comes nearest at 1.40 eV, where ε is −12 + 26i across c and 9.4 + 17i along c.", "The remaining notes are on the crystal's structure and ground state.", "Started from a learned potential's guess instead, DFT relaxes the crystal into another form, with space group P-3m1 and 19.64 Å³ per atom, which is 5 meV per atom lower."]}, "run_times": {"this_property": ["r²SCAN single point with independent-particle optics (6 atoms, 600 k-points, 104 bands, k·p interpolation between the k-points): 55 s on 4 vCPUs (AMD EPYC)."]}}